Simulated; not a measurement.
{"step": "H2* → 2 H*", "covered_by": "H*, 32 in the cell, or 21.9 a nm²", "face": "θ-CuAl₂(001)", "about": "Part of a network of reactions for the thermal atomic layer deposition of CuAl2 on itself. The slab was cut from the crystal at rev-vdW-DF2's lattice (a = 6.044, c = 4.870 Å), and is 7.1 Å thick, with its lowest 55% of atoms held and Al outermost. In rev-vdW-DF2 it had the lowest surface energy of 29 endings of 9 low-index faces that aren't polar, each in its smallest cell, at chemical potentials midway between those of the film's equilibria with its two neighbouring solids. In rev-vdW-DF2's tests of this slab with Cl, CO and an adatom, a finer k-mesh than the energies' moved an energy of adsorption by up to 0.07 eV (5.8%), a wider cell (where the site was the same) by 0.02 eV (1.8%), and more held layers by 0.10 eV (8.0%), where the percentages are of those energies' mean size. The film is taken to be this form of the crystal, though it may grow in another, or be amorphous.", "method": "Plane-wave PAW DFT in our DFT code. rev-vdW-DF2 made the structures and vibrations, from starts that learned potentials proposed, and r²SCAN+rVV10, optB88-vdW and RPBE are single points on those structures. optB88-vdW is close kin to rev-vdW-DF2, so their agreement shows little. RPBE has no dispersion, so it binds large fragments too weakly, to the slab and to each other. A star marks what is adsorbed. Energies are electronic, with no zero-point energy unless they say so. PET-MAD ran with D3 dispersion. The slab is Al64Cu24, with its lowest 48 atoms held, in a cell of 1.46 nm² by 22.5 Å, with a dipole correction. Its k-mesh is 3×3 for structures and 3×3 for energies, which are extrapolated from a Gaussian smearing of 0.2 eV. Each energy had a search for lower electronic states. rev-vdW-DF2's also tested for a magnet, and the other methods have spin only where it found one. In a bond or a structure the slab's atoms are marked (s) and the layer's (l), and z is from the slab's highest atom under the layer alone. Atoms count as bonded within 1.22 times the sum of their covalent radii plus 0.1 Å, and hollows of different stacking aren't told apart. Wavenumbers are with the slab held still, so by the reduced mass the stretch of a bond to one of its atoms is too low, by up to about half where that atom is much the lighter. The layer is held still too, so the stretch of a heavy atom's bond to one of its light atoms can be several times too low. The layer's copies are spectators, and whatever the equation names is added to them. Every structure has that same count, which stay whole on the slab but are arranged anew, and its energy is taken against the layer alone, as its own search arranged it, which needn't be the lowest way. What is added can squeeze the spectators into the rest of a small cell, which can cost more than on a wide face at this coverage. Only a metal atom that is added, bare or in a complex, may bond to spectators, and not if one of its ligands is their like. Any other bond to one counts as another species, and so as another step. Whether such a layer would form, or last at a process's temperature, isn't tested here. Each reactant and product is at its lowest found, in a cell of its own with the whole layer. But H2* was sought by landing the free molecule, so a lower form may lie behind a barrier. A path may pass through such a form, and the values still count from the given one.", "the_layer_alone_in_rev-vdW-DF2": {"copies_by_their_bonds": {"H to 1 Al": 16, "H to 2 Al": 16}, "copies_under_a_slab_atom": 8}, "search": "The learned potential PET-MAD began 18 scans and 40 guesses with the bonds half made, tried tops in 112 further arrangements of the spectators, and refined the lowest. DFT tried 3 of its lowest paths, and a lower one may exist. Moves between sites, of the spectators too, are taken to be faster than the step.", "known_errors": ["Against 15 barriers of small molecules on Ru, Rh, Ir and NiAl, derived from measurements (three are those of functionals that match molecular beams, one of them RPBE), the mean absolute error was 0.41 eV (46% of the mean size) in rev-vdW-DF2, 0.50 (55%) in r²SCAN+rVV10, 0.35 (39%) in optB88-vdW and 0.16 (18%) in RPBE. On average rev-vdW-DF2 put the 7 from the gas 0.56 eV (77%) too low, the 5 splittings on the surface 0.29 eV (31%) too low and the 3 recombinations 0.28 eV (22%) too high. In rev-vdW-DF2, 29 differences between them of over 0.2 eV (0.87 on average) were 58% off, and 86% had the right sign. So rev-vdW-DF2 missed our pass mark (0.2 eV and 25%, with differences under 50% off and 85% right in sign). RPBE met it. Trends between faces are barely tested. No measured case had a halogen, a precursor or a large ligand, or was on Mo or a silicide.", "That check is of clean faces. Among spectators only two values were checked, water's binding among O on Ru and CO's barrier to burning among O on Rh (with 0.44 of a layer, against the measured 0.5), and the mean absolute error was 0.18 eV (20% of the mean size) in rev-vdW-DF2, 0.33 (37%) in r²SCAN+rVV10, 0.18 (21%) in optB88-vdW and 0.27 (30%) in RPBE. These are too few for a pass.", "A lower arrangement may exist. A fragment that is no step's reactant has seldom had such a start.", "Of 161 random states and tops on covered faces, a search twice as long from another seed found one lower by over 0.1 eV for 29 (18%), by 1.12 eV at most, and only a higher one for 25. It found one for 1 of the 2 that had none.", "In 14 random cases with no spin in the narrower cells, VASP's r²SCAN+rVV10 gave the saddles' heights over their two ends within 0.008 eV of this program's on average (1.0% of their mean size), and 0.04 eV at worst."], "outcome": "The top is a saddle that was converged on DFT's forces, with a negative curvature along its mode. DFT relaxations from its two sides gave the structures before and after it. Those could stop at 0.05 eV/Å, so either may be a shelf and no true minimum.", "top_above_the_reactants_eV": {"covered": {"rev-vdW-DF2": 1.38, "r²SCAN+rVV10": 1.11, "optB88-vdW": 1.51, "RPBE": 1.63, "range": "0.52 eV, 37% of their mean size (0.40 eV without RPBE)"}, "clean": {"rev-vdW-DF2": 0.63, "r²SCAN+rVV10": 0.56, "optB88-vdW": 0.68, "RPBE": 0.73}}, "top_above_the_free_molecule_eV": {"covered": {"rev-vdW-DF2": 1.34, "r²SCAN+rVV10": 1.08, "optB88-vdW": 1.46, "RPBE": 1.64, "range": "0.56 eV, 41% of their mean size (0.38 eV without RPBE)", "signs": "agree"}, "clean": {"rev-vdW-DF2": 0.58, "r²SCAN+rVV10": 0.51, "optB88-vdW": 0.61, "RPBE": 0.74}}, "top_above_the_products_eV": {"covered": {"rev-vdW-DF2": 0.76, "r²SCAN+rVV10": 0.83, "optB88-vdW": 0.84, "RPBE": 0.69, "range": "0.15 eV, 19% of their mean size (0.08 eV without RPBE)"}, "clean": {"rev-vdW-DF2": 0.76, "r²SCAN+rVV10": 0.66, "optB88-vdW": 0.9, "RPBE": 0.81}}, "reaction_energy_eV": {"covered": {"rev-vdW-DF2": 0.62, "r²SCAN+rVV10": 0.28, "optB88-vdW": 0.67, "RPBE": 0.94, "range": "0.66 eV, 105% of their mean size (0.39 eV without RPBE)", "signs": "agree"}, "clean": {"rev-vdW-DF2": -0.13, "r²SCAN+rVV10": -0.1, "optB88-vdW": -0.22, "RPBE": -0.07}}, "rise_of_the_top_from_the_clean_face_eV": {"rev-vdW-DF2": 0.76, "r²SCAN+rVV10": 0.57, "optB88-vdW": 0.84, "RPBE": 0.89, "range": "0.32 eV, 42% of their mean size (0.27 eV without RPBE)", "signs": "agree"}, "rates": {"about": "By transition-state theory, at kT/h over the highest in free energy of the top and the two sides, with no tunnelling, diffusion or count of equivalent paths. Where two fragments meet, a constant is per site, and is to be multiplied by both coverages. The adsorbate's atoms vibrate harmonically on a rigid slab, with imaginary modes and those under 50 cm⁻¹ raised to that, which understates the entropy of what is loosely bound. They leave out the layer's own vibrations and the entropy of its arrangements.", "°C": [200, 300, 400], "forward": {"rev-vdW-DF2_zero_point_change_to_the_top_eV": 0.01, "rev-vdW-DF2_prefactor_over_the_top_at_300_°C_per_s": "4.2e+09", "log10_rate_constant_per_s": {"rev-vdW-DF2": [-5.0, -2.6, -0.9], "r²SCAN+rVV10": [-2.1, -0.2, 1.1], "optB88-vdW": [-6.4, -3.8, -1.9], "RPBE": [-7.6, -4.8, -2.8], "range": [5.5, 4.6, 3.9], "range_without_RPBE": [4.3, 3.6, 3.0]}}, "backward": {"rev-vdW-DF2_zero_point_change_to_the_top_eV": -0.03, "rev-vdW-DF2_prefactor_over_the_top_at_300_°C_per_s": "7.2e+12", "log10_rate_constant_per_s": {"rev-vdW-DF2": [5.0, 6.4, 7.4], "r²SCAN+rVV10": [4.2, 5.8, 6.8], "optB88-vdW": [4.1, 5.7, 6.8], "RPBE": [5.8, 7.0, 7.9], "range": [1.7, 1.3, 1.1], "range_without_RPBE": [0.9, 0.7, 0.6]}}, "from_the_gas": {"about": "Of an ideal gas that is trapped at every collision, and then either leaves or takes this step, on 15 sites a nm². It assumes a free way to where the path begins, which may be a ready hole in the layer, so the real chance may be orders of magnitude lower.", "collisions_per_site_and_s_at_10_Pa": [57000.0, 52000.0, 48000.0], "log10_chance_per_collision_if_the_way_in_is_free": {"rev-vdW-DF2": [-16.2, -13.7, -11.9], "r²SCAN+rVV10": [-13.4, -11.4, -10.0], "optB88-vdW": [-17.4, -14.7, -12.8], "RPBE": [-19.3, -16.3, -14.2], "range": [5.9, 4.9, 4.2], "range_without_RPBE": [4.0, 3.3, 2.8]}}}, "in_rev-vdW-DF2": {"apart": {"H2*": "it lies clear of the slab", "H*": "H to 1 Al and 1 Cu"}, "along_the_path": {"before": {"eV_against_the_top_on_the_structures_mesh": -0.74, "parting_H1–H2_Å": 0.76, "bonded": "no bond to the slab"}, "top": {"eV_against_the_top_on_the_structures_mesh": 0.0, "parting_H1–H2_Å": 1.09, "bonded": "H to 1 Al (×2)"}, "after": {"eV_against_the_top_on_the_structures_mesh": -0.82, "parting_H1–H2_Å": 2.65, "bonded": "H to 1 Al; H to 1 Al and 1 Cu"}}, "at_the_top": {"bonds_to_the_slab_Å": {"H1–Al(s)": [1.7], "H2–Al(s)": [1.82]}, "bader_charge_e": -0.55, "bader_charges_e": {"H1": -0.39, "H2": -0.16}, "work_function_eV": {"the_layer_alone": 5.85, "with_it": 5.56}, "wavenumbers_cm-1": "1023i 483 701 942 1173 1556", "to_the_nearest_spectators_Å": ["H2–H(l) 2.28", "H2–H(l) 2.34", "H2–H(l) 2.44"], "structure_Å": "H1 0.00 0.00 1.23; H2 -0.40 -0.65 0.45; Al(s) 0.17 0.98 -0.14; H(l) 1.81 -1.02 0.03; H(l) -2.22 -0.12 -0.93; H(l) 0.41 -2.68 1.54"}}, "doubts": ["Some of these results are doubtful; see the notes after them."], "notes_on_the_results": {"doubts": ["H2* has an imaginary mode, of 99i cm⁻¹, so a lower structure may lie near.", "H*, with the layer, moves an atom of the slab by about 1.28 Å, so it doesn't simply lie on the face as that was cut.", "The top, with the layer, moves an atom of the slab by about 1.24 Å, so it doesn't simply lie on the face as that was cut."]}, "run_times": ["a search for a fragment's layers with the learned potential PET-MAD (123 atoms): 1,637 s on 16 vCPUs (AMD EPYC).", "anneals by molecular dynamics, and relaxations with a learned potential, and not DFT (120 atoms): 148 s on one shared H100.", "relaxations with a learned potential, and not DFT (120 atoms): 1 s on one shared H100.", "rev-vdW-DF2 relaxation of a slab in our DFT code, 5 runs (120 atoms): 64 to 277 s each on 16 vCPUs (AMD EPYC, Intel Xeon).", "rev-vdW-DF2 single point on a slab in our DFT code, with a search for lower electronic states, 3 runs (120 to 122 atoms): 39 to 205 s each on 16 vCPUs (AMD EPYC).", "a search for a fragment's poses with the learned potential PET-MAD (90 atoms): 139 s on 16 vCPUs (AMD EPYC).", "a search for a step's saddles with the learned potential PET-MAD, 2 runs (90 to 122 atoms): 840 to 2,050 s each on 16 vCPUs (AMD EPYC).", "a search for a fragment's poses among spectators with the learned potential PET-MAD (122 atoms): 884 s on 16 vCPUs (Intel Xeon).", "rev-vdW-DF2 search for a saddle and its ends in our DFT code, with the learned potential PET-MAD choosing the steps (122 atoms): 1,531 s on 16 vCPUs (AMD EPYC).", "r²SCAN+rVV10 single point on a slab in our DFT code, with a search for lower electronic states, 2 runs (120 to 122 atoms): 95 to 360 s each on 16 vCPUs (AMD EPYC, Intel Xeon).", "optB88-vdW single point on a slab in our DFT code, with a search for lower electronic states, 2 runs (120 to 122 atoms): 32 to 50 s each on 16 vCPUs (AMD EPYC).", "RPBE single point on a slab in our DFT code, with a search for lower electronic states, 2 runs (120 to 122 atoms): 32 to 33 s each on 16 vCPUs (AMD EPYC).", "rev-vdW-DF2 force constants of an adsorbate by finite differences in our DFT code (122 atoms): 243 s on 16 vCPUs (Intel Xeon)."]}